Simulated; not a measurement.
{"formula": "CrSbSe3", "space_group": "P2_1/m", "property": "lattice thermal conductivity", "of": {"temperature_K": 300}, "method": {"name": "the phonons' Boltzmann equation with three-phonon, four-phonon and isotope scattering but none by spins, and wave-like tunnelling between branches, on forces from r²SCAN+rVV10", "program": "The DFT code, phono3py 4.13 and FourPhonon 1.3, with our own scripts for the force constants", "known_error": "In our test of r²SCAN+rVV10 near 300 K on 14 crystals of layers or chains, and none of molecules, it was typically a factor of 1.4 from the measured value, and mostly too high. None of those was a metal or a magnet, or held hydrogen."}, "notes": ["The crystal is taken as perfectly ordered, and any mixing of its elements on one kind of site, as in a solid solution, would usually lower the conductivity, and greatly if their masses differ widely.", "The conductivity is a mean over directions, for the perfect lattice as it is at 0 K, whether or not that survives to this temperature.", "The force constants were fitted to the forces in 142 randomly displaced supercells, without the long-range forces of Born charges, for which the crystal's gap in r²SCAN+rVV10 is too narrow.", "Across weak bonds the value is the least sure: in three layered crystals, other random supercells moved it by 11 to 24%, and the ratio of the best direction to the worst by up to 37%.", "The forces are those of the ferromagnetic state that was calculated, at 0 K. Heat that the spins carry is left out, and so is their scattering of phonons. That scattering would lower the lattice's part, above all where the spins are disordered. In our test at 300 K, MnF₂, MnO and MnTe, and NiO and Fe₂O₃ with a U, came out at 0.7 to 1.4 times their measured conductivities, but Cr₂O₃ at 3.4 times.", "The strongest bonds set the cubic forces' share, which says little of a loosely held atom.", "The carriers' medians are weighted by the heat that each mode carries, and that of the free path needn't be the product of the other two. These medians follow whichever modes still carry the heat, so more scattering can raise them.", "The carriers' speed along a direction is only its part that way, and the figures that name no direction are of the mean.", "Branches are counted from the lowest at each wavevector.", "The phonons' mesh has 945 wavevectors, and a listed mode's share of the heat is that of all its equivalent wavevectors together. The modes nearest Γ also stand for the longer waves that the mesh misses, so their shares, and those of the lowest frequencies, depend on the mesh.", "Tunnelling between branches is in the conductivity, and is left out of the shares of the heat and of the medians.", "The grains' walls are taken to scatter every phonon. The values by axis within one grain include tunnelling.", "An element's sites are numbered in the order in which the structure lists them.", "The heat capacity and the diffusivity too are the vibrations' alone.", "Wavevectors q are in the reciprocal axes of the conventional cell.", "The values leave out spin–orbit coupling.", "The remaining notes are on the crystal's structure and ground state.", "r²SCAN+rVV10 can choose the wrong magnetic order, or give one to a crystal that really has none."], "caution": "The crystal's structure or ground state is in some doubt; see the notes after the results.", "values": {"conductivity_W_per_m_K": 5.0, "conductivity_by_axis_W_per_m_K": {"a": 5.4, "b": 8.6, "c": 1.1}, "isotopically_pure_conductivity_W_per_m_K": 5.1, "conductivity_in_100_nm_grains_W_per_m_K": 2.9, "conductivity_by_axis_within_one_100_nm_grain_W_per_m_K": {"a": 2.7, "b": 5.5, "c": 0.42}, "frequency_below_which_heat_is_carried_in_100_nm_grains_cm-1": {"50%": 48, "90%": 111}, "percent_of_heat_by_the_lowest_three_branches_in_100_nm_grains": 65, "lattice_thermal_diffusivity_mm2_per_s": 3.1, "isochoric_heat_capacity_MJ_per_m3_K": 1.63, "heat_carriers": {"median_free_path_nm": 64, "median_speed_km_per_s": 2.0, "median_lifetime_ps": 27, "percent_of_heat_capacity_that_carries_half_the_heat": 1.2}, "heat_carriers_along_the_best_direction": {"median_speed_km_per_s": 1.6, "median_lifetime_ps": 22, "percent_of_heat_capacity_that_carries_half_the_heat": 1.4}, "heat_carriers_along_the_worst_direction": {"median_speed_km_per_s": 1.3, "median_lifetime_ps": 110, "percent_of_heat_capacity_that_carries_half_the_heat": 0.06}, "frequency_below_which_heat_is_carried_cm-1": {"50%": 34, "90%": 92}, "percent_of_heat_by_frequency_cm-1": {"0 to 20": 17, "20 to 40": 39, "40 to 60": 20, "60 to 80": 10, "80 to 100": 6, "100 to 120": 4, "over 120": 4}, "percent_of_heat_by_branch": {"1": 23, "2": 28, "3": 27, "4": 3, "5": 2, "6": 4, "7 to 30": 13}, "modes_that_carry_the_most_heat": [{"branch": 3, "at": "q = (0, 1/15, 1/7)", "equivalent_wavevectors": 4, "frequency_cm-1": 26, "speed_km_per_s": 3.8, "lifetime_ps": 71, "percent_of_heat": 2.5}, {"branch": 3, "at": "q = (0, 1/15, 0)", "equivalent_wavevectors": 2, "frequency_cm-1": 25, "speed_km_per_s": 4.1, "lifetime_ps": 91, "percent_of_heat": 2.4}, {"branch": 3, "at": "q = (1/9, 0, 0)", "equivalent_wavevectors": 2, "frequency_cm-1": 21, "speed_km_per_s": 3.8, "lifetime_ps": 110, "percent_of_heat": 2.2}, {"branch": 2, "at": "q = (1/9, 0, 0)", "equivalent_wavevectors": 2, "frequency_cm-1": 13, "speed_km_per_s": 2.3, "lifetime_ps": 260, "percent_of_heat": 2.0}, {"branch": 3, "at": "q = (1/9, 1/15, 0)", "equivalent_wavevectors": 4, "frequency_cm-1": 32, "speed_km_per_s": 3.8, "lifetime_ps": 50, "percent_of_heat": 1.8}, {"branch": 2, "at": "q = (0, 1/15, 0)", "equivalent_wavevectors": 2, "frequency_cm-1": 14, "speed_km_per_s": 2.4, "lifetime_ps": 160, "percent_of_heat": 1.5}, {"branch": 3, "at": "q = (1/9, 1/15, −1/7)", "equivalent_wavevectors": 4, "frequency_cm-1": 33, "speed_km_per_s": 3.6, "lifetime_ps": 46, "percent_of_heat": 1.3}, {"branch": 2, "at": "q = (0, 1/15, 1/7)", "equivalent_wavevectors": 4, "frequency_cm-1": 16, "speed_km_per_s": 2.2, "lifetime_ps": 110, "percent_of_heat": 1.3}], "heat_capacity_weighted_anharmonic_linewidth_percent_of_frequency": 1.1, "cubic_forces_at_classical_thermal_displacements_percent_of_harmonic": 18, "four_phonon_percent_of_heat_carrying_phonons_scattering": 4, "tunnelling_percent_of_conductivity": 2}, "structure": {"cell": {"a": 6.75, "b": 3.789, "c": 9.477, "beta": 90.03}, "sites": [["Cr", "2e", 0.0733, 0.25, 0.3312], ["Sb", "2e", 0.4179, 0.25, 0.6987], ["Se", "2e", 0.0713, 0.25, 0.8242], ["Se", "2e", 0.3858, 0.25, 0.1601], ["Se", "2e", 0.7942, 0.25, 0.5121]], "relaxed_in": "r²SCAN+rVV10", "starting_structure": "a calculated one from the Alexandria database"}, "ground_state": {"method": "r²SCAN+rVV10", "program": "dft", "energy_above_hull_meV_per_atom": 46, "magnetic_order": "ferromagnetic", "kind_of_order_is_decided_in_this_method": false}, "notes_on_the_results": {"notes": ["The conductivity would be 5% higher without four-phonon scattering, and 5% lower in the relaxation-time approximation.", "Our own correction for the longest sound waves, which phono3py's mesh samples poorly, gives 11% of the conductivity.", "By the fitted force constants, the lowest optical mode at Γ is 54 cm⁻¹, moving the atoms mostly along b, with 66% of its kinetic energy on Sb and 33% on Se (29% on Se2); and the lowest mode of the waves that double the cell, at q = (0, 0, 1/2), is 14 cm⁻¹, moving the atoms mostly along b, with 58% of its kinetic energy on Se (20% on Se3 and 19% on Se1), 30% on Sb and 13% on Cr. Under 40 cm⁻¹ the fit can be off by tens of cm⁻¹, and can hide a weak instability. A mode can be low because its atoms are heavy, so these shares needn't show which atom is held most loosely.", "A separate calculation of its harmonic spectrum, by frozen waves, found no imaginary mode at its own wavevectors.", "The remaining notes are on the crystal's structure and ground state.", "The crystal lies 46 meV per atom above another structure of this formula, one from the Materials Project in space group Pnma.", "The magnetic order is undecided, since the lowest states are too close to rank with confidence.", "The gap depends on the order: in r²SCAN+rVV10 and on the same k-points, another state, with opposed spins and no net moment, has a gap that is 0.22 eV wider.", "Calculated moments can open a gap as narrow as this crystal's in one that is really a metal, as r²SCAN's do in TaSe₂, though a real gap may also be wider."]}, "run_times": {"this_property": ["Drawing of randomly displaced supercells: 2 s on 4 vCPUs (AMD EPYC).", "r²SCAN+rVV10 single point, 146 runs (spin-polarised): from 31 s (30 atoms, 36 k-points) to 4.7 min (50 atoms, 24 k-points) on 16 vCPUs, summing to 3.9 h.", "phono3py and FourPhonon, phonon Boltzmann transport with three-phonon scattering and randomly sampled four-phonon processes, after a fit of force constants to given forces (10 atoms, 945 three-phonon q-points): 5.2 min on 16 vCPUs (AMD EPYC).", "Together these used 64 vCPU-hours."]}}